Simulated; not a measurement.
{"formula": "RbCaYCl6", "space_group": "P-31c", "property": "refractive index and optical absorption", "method": {"name": "r²SCAN+rVV10 by independent particles, moved to HSE06's gap, without excitons, local fields, phonons or spin–orbit coupling", "program": "dft", "known_error": "In our tests on 54 crystals with direct gaps over 1.2 eV, it missed the refractive index measured below the gap by 3% on average, while Abbe numbers were about a quarter too high, and absorption near the edge was often only half the measured."}, "notes": ["The onsets rest on HSE06's gap, which is too narrow in such halides, and leave out excitons, which lower a real edge and so take back part of that error. In our tests on five, that gap lay from 1.5 eV under the measured edge of absorption to 0.3 above it.", "Coordinates of k are in the reciprocal axes of the conventional cell.", "The remaining notes are on the crystal's structure and ground state.", "The gap of a halide in r²SCAN+rVV10 is typically 25 to 35% too narrow, by our tests."], "structure": {"cell": {"a": 7.05, "c": 13.527}, "sites": [["Rb", "2b", 0, 0, 0], ["Ca", "2c", "1/3", "2/3", 0.25], ["Y", "2d", "2/3", "1/3", 0.25], ["Cl", "12i", 0.0091, 0.3808, 0.6378]], "relaxed_in": "r²SCAN+rVV10", "starting_structure": "a calculated one from the Alexandria database"}, "values": {"refractive_index_at_long_wavelengths": 1.62, "electronic_permittivity": 2.62, "refractive_index_at_589_nm": 1.64, "refractive_index_at_589_nm_by_polarisation": {"across c": 1.64, "along c": 1.63}, "birefringence_at_long_wavelengths": 0.011, "birefringence_at_589_nm": 0.011, "abbe_number": 44, "onset_of_direct_absorption_at_1_per_μm_eV": 6.89, "onset_above_band_gap_eV": 0.03, "onset_of_direct_absorption_at_10_per_μm_eV": 6.99, "direct_absorption_at_589_nm_per_μm": 0, "efficiency_of_an_ideal_solar_cell_0.5_μm_thick_by_direct_absorption_percent": 0.0}, "ground_state": {"method": "r²SCAN+rVV10", "program": "dft", "energy_above_hull_meV_per_atom": 25, "magnetic_order": "none"}, "notes_on_the_results": {"notes": ["Every transition is moved up by 0.95 eV, which makes the least direct gap 6.89 eV, as in HSE06. The band gap in HSE06 is 6.86 eV, and without phonons nothing is absorbed between the two.", "The transition across r²SCAN+rVV10's least direct gap, at a point near k = (0.43, 0, 0), is weak: its Kane energy 2|p|²/m is 0.08 eV, as a mean over polarisations (0.02 across c and 0.19 along c). The first transition at that point whose mean Kane energy is 1 eV or more lies 0.26 eV higher.", "The polarisations' onsets lie close together: their spread, from where one reaches 1 per μm to where all do, is 0.02 eV.", "Up to 14 eV, the mean ε₂, smoothed by 0.1 eV, has peaks of 4.3 at 7.3 eV, 3.3 at 8.7 eV and 3.8 at 9.4 eV."]}, "run_times": {"this_property": ["HSE06 single point with band energies (18 atoms, 12 k-points, bands at 6 k-points): 55 s on 16 vCPUs (Intel Xeon).", "r²SCAN+rVV10 single point with independent-particle optics (18 atoms, 32 k-points, 201 bands, k·p interpolation between the k-points): 2.8 min on 4 vCPUs (Intel Xeon).", "r²SCAN+rVV10 single point with independent-particle optics (18 atoms, 32 k-points, 1 k-point for the optics, 82 empty bands): 66 s on 4 vCPUs (Intel Xeon).", "Together these used 30 vCPU-minutes."]}}